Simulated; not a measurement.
{"formula": "FeSi2", "space_group": "Cmce", "property": "the elastic constants, and the bulk, shear and Young's moduli, in a hybrid", "method": {"name": "small strains in a hybrid, starting from the crystal as relaxed in B3LYP", "program": "dft", "run_in": "B3LYP", "as_run": ["The DFT code strained the relaxed crystal in B3LYP. Its stresses are corrected for a coarse k-mesh by runs of r²SCAN."], "in_general": "The crystal is strained slightly along each independent direction, in the hybrid that relaxed it and its own magnetic order. Each cell's atoms are relaxed on a coarse k-mesh, and r²SCAN's change of stress on a fine one corrects for that, except in a magnetic or correlated insulator, or where a strain nearly closes r²SCAN's gap. The moduli are Hill's means at 0 K. The DFT code relaxes the crystal and each strained cell's atoms, and gives the stresses. Our own scripts combine them and fit the constants."}, "notes": ["The DFT code strained the relaxed crystal in B3LYP. Its stresses are corrected for a coarse k-mesh by runs of r²SCAN."], "values": {"bulk_modulus_in_GPa": 179, "shear_modulus_in_GPa": 133, "Young's_modulus_in_GPa": 321}, "structure": {"cell": {"a": 9.938, "b": 7.717, "c": 7.822}, "sites": [["Fe", "8d", 0.2176, 0, 0], ["Fe", "8f", 0, 0.1954, 0.1866], ["Si", "16g", 0.1271, 0.042, 0.7289], ["Si", "16g", 0.1276, 0.2273, 0.4518]], "relaxed_in": "B3LYP", "starting_structure": "a measured one from the Crystallography Open Database"}, "notes_on_the_results": {"notes": ["Elastic constants in GPa (atoms relaxed under strains of about 1%, x along a and y in the plane of a and b): C₁₁ = 329, C₁₂ = 97.5, C₁₃ = 68.8, C₂₂ = 377, C₂₃ = 109, C₃₃ = 363, C₄₄ = 139, C₅₅ = 128, C₆₆ = 137.", "A polycrystal, by Hill's mean: bulk modulus 179 GPa, shear modulus 133 GPa, Young's modulus 321 GPa, Poisson's ratio 0.20.", "Held at B3LYP's lattice and not its own, and with its atoms relaxed, r²SCAN gives a bulk modulus of 179 GPa and a shear modulus of 138 GPa."]}, "run_times": {"this_calculation": ["r²SCAN relaxation in a fixed cell for the elastic constants, 7 runs (24 atoms, 192 k-points): from 26 s (5 steps) to 42 s (4 steps) on 16 vCPUs (AMD EPYC), summing to 3.7 min.", "B3LYP relaxation in a fixed cell for the elastic constants, 6 runs (24 atoms, 3×3×3 k-mesh): from 25 s (3 steps) to 57 s (4 steps) on 16 vCPUs (AMD EPYC), summing to 4.0 min.", "r²SCAN single point for the elastic constants, 6 runs (24 atoms, 3×3×3 k-mesh): 12 to 13 s each on 4 vCPUs (AMD EPYC), summing to 75 s.", "r²SCAN single point for the elastic constants, 6 runs (24 atoms, 192 k-points): 8 to 18 s each on 16 vCPUs, summing to 70 s.", "Together these used 2.4 vCPU-hours."]}}